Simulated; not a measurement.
{"formula": "InSn2Sb3", "space_group": "I4/mmm", "property": "plasma frequency and Fermi velocity", "method": {"name": "r²SCAN+rVV10", "program": "The DFT code and BoltzTraP2 26.3.1", "known_error": "In our tests on 28 metals, its plasma frequencies missed the measured ones by 13% in the median and were mostly too high, most of all in the magnets Fe and FeSn, at 1.7 and 2.6 times the measured."}, "notes": ["BoltzTraP2 interpolated the bands from 1826 irreducible k-points. The sums over the Fermi surface are at 300 K, without spin–orbit coupling. The plasma frequency is Drude's, unscreened. All electrons are taken to have one mean free path λ, which isn't calculated. Correlations that make electrons heavier are left out."], "values": {"plasma_frequency_eV": 7.34, "rms_fermi_velocity_1e5_m_per_s": 10.7, "resistivity_times_mean_free_path_1e-16_ohm_m2": 10.8, "lowest_plasma_frequency_eV": 7.19, "highest_plasma_frequency_eV": 7.41, "resistivity_times_mean_free_path_along_best_axis_1e-16_ohm_m2": 10.3, "resistivity_times_mean_free_path_along_worst_axis_1e-16_ohm_m2": 12.0}, "structure": {"cell": {"a": 4.308, "c": 18.235}, "sites": [["In", "2a", 0, 0, 0], ["Sn", "4e", 0, 0, 0.3327], ["Sb", "2b", 0, 0, 0.5], ["Sb", "4e", 0, 0, 0.1663]], "relaxed_in": "r²SCAN+rVV10", "starting_structure": "a calculated one from the Alexandria database"}, "ground_state": {"method": "r²SCAN+rVV10", "program": "dft", "energy_above_hull_meV_per_atom": 52, "magnetic_order": "none"}, "notes_on_the_results": {"notes": ["The plasma frequency is 7.41 eV in the ab plane and 7.19 along c, with a root mean square of 7.34. On their own k-mesh, these sums have 0.50 states per eV and atom at the Fermi level.", "The resistivity times λ is 10.3 × 10⁻¹⁶ Ω m² in the ab plane and 12.0 along c, with a harmonic mean of 10.8."]}, "run_times": {"this_property": ["r²SCAN+rVV10 single point with band energies, 2 runs (6 atoms, 243 k-points): 11 s (bands at 60 k-points) and 12 s (bands at 108 k-points) on 4 vCPUs (AMD EPYC).", "r²SCAN+rVV10 single point with band energies, 7 runs (6 atoms, 243 k-points): from 7 s (bands at 264 k-points) to 28 s (bands at 1,826 k-points) on 16 vCPUs (AMD EPYC), summing to 86 s.", "BoltzTraP2, band interpolation and Boltzmann transport, 5 runs (6 atoms): from 14 s (6 bands, 264 irreducible k-points) to 45 s (7 bands, 1,826 irreducible k-points) on 4 vCPUs (AMD EPYC), summing to 1.8 min.", "Together these used 32 vCPU-minutes."]}}